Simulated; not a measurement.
{"formula": "Sc3Cu4Si4", "space_group": "Immm", "property": "optical response and colour of a metal", "method": {"name": "r²SCAN", "program": "dft", "known_error": "In our tests on 21 metals, its reflectance near 633 nm missed the measured one by 4 percentage points in the median, but by 19 to 28 in copper, TiN and AuAl₂, and in an earlier test by 38 in VN."}, "notes": ["The spectrum is that of independent particles, without local fields or spin–orbit coupling. The free electrons' damping isn't calculated, but taken as 0.1 eV. The transitions between bands are smeared by 0.1 eV, and their lifetimes, which would smooth peaks and dips, are left out.", "A reflectance is a flat surface's at normal incidence, and the colour is that of its mirror reflection in daylight. They and ε are means over polarisations. The film is free-standing and has that mean ε, and the sunlight is AM1.5G. The sphere is far smaller than the wavelength, and a value for a range is a mean over photon energy.", "r²SCAN puts the filled d bands of Cu too high, so any transitions from them begin too low, in a true metal by some tenths of an eV.", "The lowest plasmon is taken as the first energy at which ε₁ rises through zero with an ε₂ under 2, or under 5 if that zero is sharp. The strongest peak of energy loss can lie far higher. Over 8 eV ε₁ often grazes zero, so the plasmon can be many eV wide, and another zero could have counted. Its energy hasn't been tested against measurement."], "values": {"unscreened_plasma_energy_of_free_electrons_eV": 3.15, "least_unscreened_plasma_energy_over_polarisations_eV": 2.39, "polarisation_of_plasmon_and_onset": "along a", "lowest_plasmon_eV": 16.75, "interband_onset_eV": null, "reflectance_percent": {"450 nm": 49, "550 nm": 51, "633 nm": 50, "650 nm": 50}, "permittivity_at_633_nm": {"ε1": 8.7, "ε2": 21}, "interband_ε2": {"0.5 eV": 38, "0.75 eV": 22, "1 eV": 19, "1.25 eV": 17, "1.5 eV": 20, "2 eV": 21, "3 eV": 17, "5 eV": 10}, "colour_CIELAB": {"L*": 76, "a*": -1, "b*": 2, "C*": 2}, "sunlight_absorbed_by_an_opaque_piece_percent": 49, "daylight_through_a_10_nm_film_percent": 21, "width_of_hyperbolic_range_eV": 0.0, "absorption_of_a_small_sphere_in_water_um2_per_um3": {"400 to 700 nm": 12, "700 to 1350 nm": 4.9}, "mean_interband_ε2_from_800_to_2500_nm": 21}, "structure": {"cell": {"a": 3.942, "b": 6.388, "c": 13.025}, "sites": [["Sc", "2a", 0, 0, 0], ["Sc", "4j", 0.5, 0, 0.3734], ["Cu", "8l", 0, 0.306, 0.3282], ["Si", "4h", 0, 0.187, 0.5], ["Si", "4i", 0, 0, 0.2167]], "relaxed_in": "r²SCAN", "starting_structure": "a calculated one from the Materials Project"}, "ground_state": {"method": "r²SCAN", "program": "dft", "energy_above_hull_meV_per_atom": 0, "magnetic_order": "none"}, "notes_on_the_results": {"notes": ["The free electrons' plasma energy is 3.15 eV (3.8 along a, 3.1 along b and 2.4 along c). The plasmon is given for light polarised along a, where the crystal conducts best. That polarisation's ε₁ first rises through zero at 1.12 eV, but with an ε₂ of 15 that is too damped to count as a plasmon. The lowest zero that is sharp, or has little loss, is the plasmon at 16.75 eV.", "Up to 8 eV, the mean ε₂ of the transitions between bands has a local peak of 22 at 2.1 eV. For light polarised along a, the ε₂ of the transitions between bands is already over 1 at 0.3 eV, the lowest energy that is looked at, so no onset is given. A clear window, in which it stays under 1 just above the plasmon, is looked for only where the plasmon lies under 5 eV.", "At 633 nm, depending on the polarisation, it reflects 48% along a, 50% along b and 52% along c, a contrast of 4 points.", "The absorption of a small sphere of it in water has no strong, clear peak between 0.5 and 5 eV, but rises to 47 μm² per μm³ by 5 eV. The sphere's plasmon needs ε₁ near −3.5 and a small ε₂.", "From 2.94 eV to 5.22 eV, ε₁ is negative for one polarisation and positive for another, and that is the widest of several such stretches. But to count as hyperbolic it has to be larger in size than ε₂ in both, and no such range is 0.05 eV wide. Within that stretch it comes nearest at 4.81 eV, where ε is −0.98 + 9.9i along a, 2.4 + 8.7i along b and −2.9 + 11i along c."]}, "run_times": {"this_property": ["r²SCAN single point with independent-particle optics (11 atoms, 432 k-points, 66 empty bands): 14 min on 4 vCPUs (AMD EPYC)."]}}